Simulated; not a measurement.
{"formula": "BaNb4O6", "space_group": "P4/mmm", "property": "surface energy and work function", "of": {"face": "(0 0 1)", "terminations": ["BaO, with 2 O at 2.00 Å beneath it as cut", "2 O, with Nb at 0.09 Å beneath it as cut"]}, "method": {"name": "r²SCAN on a slab", "program": "dft", "known_error": "In our r²SCAN tests, work functions were 0.2 eV too low on average and up to 0.7 (37 faces of 16 crystals), and five elements' mean surface energies within 21% of measurement; compounds' are untested."}, "notes": ["The surface stress is rough: in our test on one face of a metal, it went from 0.8 to 1.9 N/m with the mesh and the thickness.", "The cut breaks 22.8 Ba–O (2.90 Å) and 5.7 Nb–O (2.08 Å) bonds per nm², for the two new faces together.", "The slab's two sides differ, so its energy and stress are their means, and any pair of numbers is in the order of the terminations.", "The slab is bare and stoichiometric. A learned potential (PET-OMat) chose its cut and starting positions, from which r²SCAN relaxed it, with its middle held. A reconstruction may have been missed, and no other thickness was tried."], "caution": "Some of these results are doubtful; see the notes after them.", "values": {"mean_surface_energy_J_per_m2": 1.13, "work_function_eV": [1.08, 3.14], "mean_tensile_surface_stress_averaged_over_directions_N_per_m": 2.2, "outer_atoms_move_out_from_slab_middle_A": [{"Ba": -0.14, "O": -0.01}, {"O": -0.03}]}, "structure": {"cell": {"a": 4.192, "c": 8.215}, "sites": [["Ba", "1a", 0, 0, 0], ["Nb", "2e", 0, 0.5, 0.5], ["Nb", "2h", 0.5, 0.5, 0.2536], ["O", "1b", 0, 0, 0.5], ["O", "1c", 0.5, 0.5, 0], ["O", "4i", 0, 0.5, 0.243]], "relaxed_in": "r²SCAN", "starting_structure": "a calculated one from the Materials Project", "slab": {"atoms": 22, "thickness_A": 16.4, "surface_cell": {"a": 4.19, "b": 4.19, "gamma": 90.0}}}, "ground_state": {"method": "r²SCAN", "program": "dft", "energy_above_hull_meV_per_atom": 0, "magnetic_order": "none"}, "notes_on_the_results": {"notes": ["A work function as low as this is doubtful, and the real one is probably higher."]}, "run_times": {"this_property": ["The learned potential PET-OMat, first guess at the structure, which DFT may not use (11 atoms): 11 s on 4 vCPUs (Intel Xeon).", "The learned potential PET-OMat, screening and relaxations of candidate slabs, 3 runs (at most 112 atoms): from 30 s (1 face) to 3.8 min (12 faces) on 16 vCPUs (AMD EPYC), summing to 6.2 min.", "r²SCAN relaxation in a fixed cell, 5 runs (cell with vacuum): from 73 s (22 atoms, 81 k-points, 5 steps) to 27 min (66 atoms, 20 k-points, 7 steps) on 16 vCPUs, summing to 58 min.", "r²SCAN single point, 10 runs: from 12 s (11 atoms, 1,352 k-points) to 7.8 min (66 atoms, 42 k-points, cell with vacuum) on 16 vCPUs, summing to 16 min.", "Together these used 22 vCPU-hours.", "These runs were for 5 cuts of its faces together."]}}